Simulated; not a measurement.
{"material": "amorphous SiO₂/largely crystalline HfO₂ with an oxide layer of 75% Pm and 25% W", "family": "dipole layers between amorphous silica and largely crystalline hafnia", "design": {"dopant": "W", "codopant": "Pm", "share": 75}, "added_cations_1e14_per_cm2": {"Pm": 5.44, "W": 1.81}, "method": "Learned potentials made this structure. NEP89 quenched the two films, and PET-MAD relaxed them, and then, with every mass set to 25 u, melted the middle of the stack at 5000 K, held it at 3200 K for 4.5 ps, cooled it to 1400 K in 9 ps and then to 100 K, and relaxed it. r²SCAN in our DFT code at 500 eV (PAW, Γ point, dipole correction) then relaxed it for up to 12 steps, towards 0.12 eV/Å. Atoms tagged 0 stayed where the potentials put them, and those tagged 2 moved as one body. The undoped stacks' and crystalline oxides' values were calculated beforehand in our DFT code, with the same PAW files. A threshold shift is the vacuum step of a blank, which is the same stack with a layer of HfO₂, less this stack's. The learned potential is poor for open 4f shells, so it melted La in place of Pm, and only the DFT relaxation tells the two apart. There Pm is trivalent, with its 4f electrons held in the core, so their levels are left out of the gap.", "check_against_measurements": "This method missed its check: for six elements, differences between mean shifts were 0.32 V off, where 0.25 was allowed and predicting no change gives 0.44. That supports a large change's direction, and not its size. The other quantities are unchecked. No measured shift was compared for Pm. No measured shift was compared for W.", "limits": "There is no silicon channel, gate metal or fixed charge, and the layer was put at the interface by hand. The potentials have no explicit long-range electrostatics. PET-MAD's energies favour large dipoles more than r²SCAN's do, so it probably exaggerates differences between layers. The slab's free faces can set its gap. The melt's height is fixed by an assumed volume for each oxide, which the added thickness mostly repeats.", "note": "This is one small glass. Its step scatters from glass to glass by 0.6 to 1.2 V, depending on the layer, so only the mean of many is a prediction. A state's shares are as our DFT code divides it among the atoms, and another division would give other shares.", "caution": "Some of these results are doubtful; see the notes after them.", "zero_of_the_shifts": "The blank only adds HfO₂ to HfO₂, which should shift nothing, yet its vacuum step lies 0.26 ± 0.05 V from that of the stack with no layer, for an unknown cause. So the zero of these shifts is unsure by about that much, and those from the blank were mostly more negative than the measured ones.", "threshold_shift_of_all_cells_V": {"mean": -0.418, "standard_error": 0.075, "cells": 128, "mean_from_the_stack_with_no_layer": -0.153}, "r2SCAN": {"vacuum_step_hafnia_less_silica_eV": 1.753, "slab_gap_eV": 2.62, "highest_filled_state_shares": {"Si": 0.0, "O": 0.95, "Hf": 0.05, "Pm": 0.0, "W": 0.0}, "lowest_empty_state_shares": {"Si": 0.01, "O": 0.39, "Hf": 0.04, "Pm": 0.04, "W": 0.52}, "threshold_shift_V": -2.15, "largest_force_left_eV_per_angstrom": 0.087, "dopants": {"Pm": {"effective_coordination_number": 4.96, "oxygen_bond_angstrom": 2.346, "share_of_its_oxygens_on_Si": 0.41, "share_of_its_oxygens_on_Hf": 0.55}, "W": {"effective_coordination_number": 4.43, "oxygen_bond_angstrom": 1.836, "share_of_its_oxygens_on_Si": 0.3, "share_of_its_oxygens_on_Hf": 0.4}}, "Si_O_Si_bridges": 39, "oxygens_on_one_Si": 18, "O_O_bonds": 0}, "structure_from_the_learned_potentials": {"cell_angstrom": [10.5, 10.5, 31.0], "elements": "Si O O Si Si Si Si O O Si Si O Si O O O O O O Si O O Si O O O O Si O Si O Si O O O O O O Si O O O Si O Si O Si Si O Si O Si Si O O Si O O O O O O O Si O Si O O O O O O O O O O Hf O O O O O O Hf Hf O Hf Hf Hf Hf O Hf O O Hf Hf Hf O O O O O O Hf Hf O O O O O O O Hf O O Hf O O O O O Hf O Hf O O O O O O O Hf O Hf O Hf Hf O O O Hf O Hf Hf Pm O O O O Pm O O O Pm O Pm O O Pm O O W W O O Pm O", "tags": "11100111110010101000110110011010100010101011100001110010100110110111010111121121121111111211121121112122112111212211122121112212122112112111221111111111111111111111111", "positions_angstrom": [[8.967, 3.859, 12.135], [4.822, 5.212, 10.275], [3.881, 9.429, 12.781], [3.596, 3.694, 6.736], [5.059, 10.08, 8.556], [6.257, 6.517, 13.615], [2.46, 2.132, 18.278], [0.872, 10.246, 12.545], [2.384, 2.358, 13.253], [3.044, 0.118, 16.383], [6.963, 6.134, 8.323], [6.933, 4.547, 8.614], [0.75, 10.265, 14.153], [4.485, 0.013, 5.346], [6.47, 6.121, 12.088], [4.47, 0.942, 7.86], [2.096, 10.238, 15.088], [0.477, 1.61, 8.003], [4.698, 9.013, 7.408], [1.615, 8.083, 7.195], [2.421, 7.467, 12.729], [10.221, 5.816, 9.467], [4.222, 6.594, 6.689], [10.467, 3.879, 11.445], [8.014, 3.736, 10.823], [10.227, 4.294, 7.345], [6.672, 10.283, 8.722], [4.88, 9.248, 11.466], [3.154, 4.822, 12.953], [5.058, 1.201, 6.343], [6.317, 5.261, 14.613], [3.952, 9.093, 5.944], [10.074, 10.35, 9.844], [4.401, 7.62, 5.408], [2.312, 8.982, 5.986], [0.42, 6.954, 7.122], [7.476, 7.486, 14.194], [8.428, 6.353, 7.621], [4.488, 3.69, 9.821], [5.656, 6.439, 7.431], [2.645, 9.687, 17.686], [4.059, 3.789, 8.284], [3.458, 3.226, 12.5], [3.405, 3.131, 10.879], [7.227, 3.268, 9.528], [4.502, 2.638, 5.892], [7.608, 0.792, 7.824], [0.862, 3.185, 7.82], [8.03, 2.126, 8.695], [5.658, 6.49, 10.757], [2.031, 6.16, 18.859], [0.662, 4.765, 10.304], [9.959, 5.845, 7.861], [2.048, 3.235, 6.72], [8.732, 2.507, 12.97], [10.395, 0.1, 8.257], [6.797, 6.96, 9.69], [1.39, 3.783, 9.247], [3.802, 5.15, 6.088], [4.348, 9.944, 10.029], [0.897, 4.579, 17.005], [8.996, 0.065, 7.394], [6.396, 9.626, 11.734], [3.51, 8.126, 13.816], [0.916, 9.347, 7.996], [2.007, 5.898, 12.658], [5.774, 2.699, 9.95], [4.625, 7.688, 10.996], [6.688, 1.162, 6.508], [1.624, 5.843, 11.062], [2.917, 7.122, 7.604], [0.79, 5.75, 13.695], [3.667, 7.593, 22.236], [10.488, 5.725, 20.625], [9.021, 9.726, 20.921], [6.827, 0.227, 25.654], [5.453, 3.523, 14.856], [10.021, 6.58, 18.134], [8.757, 6.003, 24.014], [1.452, 3.592, 21.006], [2.886, 3.688, 18.559], [10.021, 3.963, 23.273], [4.602, 0.238, 16.12], [9.598, 6.955, 13.598], [9.586, 7.56, 19.875], [9.435, 3.487, 15.422], [3.81, 9.924, 19.653], [5.978, 6.521, 20.64], [0.261, 2.334, 22.266], [5.355, 5.803, 24.524], [9.208, 7.452, 21.941], [5.664, 2.319, 22.731], [4.223, 2.724, 21.337], [3.668, 9.395, 24.482], [7.054, 10.261, 20.892], [10.397, 5.905, 22.721], [7.694, 7.581, 23.308], [3.648, 10.444, 21.523], [8.801, 5.266, 12.898], [8.045, 8.708, 17.002], [6.74, 4.805, 25.498], [6.915, 2.294, 15.44], [0.46, 7.504, 23.778], [5.587, 9.846, 24.464], [2.604, 6.942, 20.67], [6.57, 8.409, 21.651], [7.501, 2.67, 23.565], [6.292, 6.094, 22.673], [6.207, 2.762, 18.402], [3.848, 5.25, 20.92], [2.079, 2.466, 23.399], [1.009, 8.151, 21.014], [2.832, 0.538, 23.227], [6.153, 7.874, 24.634], [9.433, 2.318, 20.783], [9.425, 4.962, 16.902], [6.567, 4.404, 20.553], [6.473, 0.259, 22.847], [4.713, 4.09, 23.501], [5.747, 10.012, 19.351], [3.601, 6.535, 25.026], [3.004, 4.039, 22.393], [7.66, 7.021, 19.742], [10.128, 0.564, 19.651], [8.636, 9.261, 23.925], [9.98, 0.795, 23.369], [10.314, 9.256, 18.706], [8.992, 2.39, 25.604], [5.13, 5.536, 18.766], [1.928, 5.629, 22.992], [4.548, 1.281, 24.051], [7.792, 2.969, 19.734], [9.295, 3.958, 18.647], [8.269, 0.919, 24.485], [7.487, 5.764, 17.137], [10.332, 9.284, 22.611], [8.394, 4.046, 24.699], [8.135, 0.887, 19.145], [0.858, 0.528, 21.272], [6.642, 1.794, 21.002], [2.551, 7.662, 23.782], [1.546, 9.593, 23.53], [4.8, 3.695, 19.591], [0.851, 4.494, 19.218], [8.501, 10.369, 11.842], [10.433, 8.894, 14.574], [0.923, 1.987, 18.751], [9.697, 8.126, 11.958], [3.859, 4.079, 15.782], [0.586, 8.246, 16.822], [2.913, 7.815, 15.27], [2.447, 1.676, 16.69], [4.025, 7.894, 19.647], [1.111, 8.779, 10.931], [4.883, 7.286, 13.74], [3.736, 6.098, 17.165], [8.129, 0.267, 14.057], [0.086, 1.204, 14.591], [1.444, 3.3, 15.073], [4.966, 2.996, 13.052], [8.872, 0.972, 16.548], [7.378, 7.293, 16.221], [8.7, 1.726, 14.973], [3.691, 1.361, 18.959], [9.374, 6.646, 15.609], [6.571, 0.572, 17.331], [5.656, 7.568, 16.381]]}, "structure_after_r2SCAN": {"cell_angstrom": [10.5, 10.5, 31.0], "elements": "Si O O Si Si Si Si O O Si Si O Si O O O O O O Si O O Si O O O O Si O Si O Si O O O O O O Si O O O Si O Si O Si Si O Si O Si Si O O Si O O O O O O O Si O Si O O O O O O O O O O Hf O O O O O O Hf Hf O Hf Hf Hf Hf O Hf O O Hf Hf Hf O O O O O O Hf Hf O O O O O O O Hf O O Hf O O O O O Hf O Hf O O O O O O O Hf O Hf O Hf Hf O O O Hf O Hf Hf Pm O O O O Pm O O O Pm O Pm O O Pm O O W W O O Pm O", "tags": "11100111110010101000110110011010100010101011100001110010100110110111010111121121121111111211121121112122112111212211122121112212122112112111221111111111111111111111111", "positions_angstrom": [[9.057, 3.85, 12.14], [4.858, 5.249, 10.233], [4.107, 9.418, 12.855], [3.596, 3.694, 6.736], [5.059, 10.08, 8.556], [6.327, 6.382, 13.625], [2.702, 2.138, 18.215], [0.992, 10.293, 12.566], [2.316, 2.55, 13.193], [3.322, 0.125, 16.298], [6.963, 6.134, 8.323], [6.933, 4.547, 8.614], [0.98, 10.257, 14.186], [4.485, 0.013, 5.346], [6.554, 6.052, 12.074], [4.47, 0.942, 7.86], [2.446, 10.265, 14.939], [0.477, 1.61, 8.003], [4.698, 9.013, 7.408], [1.615, 8.083, 7.195], [2.522, 7.547, 12.69], [10.228, 5.822, 9.457], [4.222, 6.594, 6.689], [10.537, 3.905, 11.43], [8.076, 3.74, 10.827], [10.227, 4.294, 7.345], [6.672, 10.283, 8.722], [5.011, 9.27, 11.479], [3.316, 4.938, 12.807], [5.058, 1.201, 6.343], [6.377, 5.062, 14.534], [3.952, 9.093, 5.944], [10.113, 10.345, 9.853], [4.401, 7.62, 5.408], [2.312, 8.982, 5.986], [0.42, 6.954, 7.122], [7.537, 7.356, 14.216], [8.428, 6.353, 7.621], [4.516, 3.718, 9.815], [5.656, 6.439, 7.431], [2.9, 9.661, 17.556], [4.059, 3.789, 8.284], [3.476, 3.306, 12.465], [3.42, 3.162, 10.844], [7.257, 3.282, 9.547], [4.502, 2.638, 5.892], [7.608, 0.792, 7.824], [0.862, 3.185, 7.82], [8.03, 2.126, 8.695], [5.73, 6.482, 10.776], [2.311, 6.224, 18.693], [0.702, 4.805, 10.297], [9.959, 5.845, 7.861], [2.048, 3.235, 6.72], [8.87, 2.464, 12.939], [10.395, 0.1, 8.257], [6.845, 6.964, 9.684], [1.39, 3.783, 9.247], [3.802, 5.15, 6.088], [4.391, 9.933, 10.042], [1.151, 4.697, 16.862], [8.996, 0.065, 7.394], [6.527, 9.703, 11.658], [3.643, 8.103, 13.829], [0.916, 9.347, 7.996], [2.112, 5.967, 12.603], [5.798, 2.724, 9.957], [4.752, 7.712, 11.029], [6.688, 1.162, 6.508], [1.651, 5.926, 11.017], [2.917, 7.122, 7.604], [0.907, 5.798, 13.643], [3.955, 7.556, 22.134], [10.894, 5.788, 20.546], [9.323, 9.708, 20.837], [7.14, 0.206, 25.572], [5.52, 3.336, 14.804], [10.29, 6.591, 18.076], [9.069, 5.983, 23.932], [1.744, 3.592, 20.91], [3.136, 3.701, 18.44], [10.334, 3.942, 23.191], [4.88, 0.339, 16.07], [9.703, 6.948, 13.636], [9.88, 7.6, 19.808], [9.656, 3.442, 15.419], [4.073, 9.908, 19.587], [6.26, 6.536, 20.569], [0.568, 2.319, 22.186], [5.667, 5.783, 24.442], [9.525, 7.432, 21.862], [5.97, 2.309, 22.664], [4.538, 2.718, 21.258], [3.98, 9.374, 24.4], [7.342, 10.251, 20.814], [10.712, 5.887, 22.658], [8.006, 7.561, 23.226], [3.985, 10.421, 21.453], [8.899, 5.251, 12.921], [7.951, 8.768, 17.017], [7.052, 4.784, 25.416], [7.103, 2.2, 15.34], [0.772, 7.484, 23.696], [5.9, 9.825, 24.382], [2.87, 6.933, 20.571], [6.857, 8.4, 21.567], [7.813, 2.649, 23.482], [6.601, 6.074, 22.566], [6.486, 2.709, 18.325], [4.112, 5.234, 20.808], [2.391, 2.446, 23.317], [1.313, 8.201, 20.909], [3.144, 0.518, 23.144], [6.465, 7.853, 24.552], [9.727, 2.317, 20.704], [9.66, 5.01, 16.864], [6.846, 4.397, 20.434], [6.785, 0.238, 22.765], [5.025, 4.069, 23.419], [6.004, 10.056, 19.279], [3.913, 6.514, 24.944], [3.314, 4.021, 22.313], [7.956, 7.017, 19.68], [10.407, 0.543, 19.575], [8.948, 9.24, 23.843], [10.292, 0.774, 23.287], [10.612, 9.258, 18.578], [9.304, 2.37, 25.521], [5.359, 5.494, 18.626], [2.24, 5.609, 22.909], [4.86, 1.26, 23.968], [8.076, 2.943, 19.669], [9.596, 3.995, 18.594], [8.582, 0.898, 24.402], [7.716, 5.743, 17.132], [10.644, 9.267, 22.552], [8.706, 4.025, 24.617], [8.408, 0.868, 19.089], [1.174, 0.539, 21.155], [6.968, 1.792, 20.947], [2.863, 7.641, 23.7], [1.858, 9.573, 23.448], [5.083, 3.702, 19.507], [1.123, 4.515, 19.143], [8.614, 10.372, 11.862], [10.747, 8.872, 14.66], [1.156, 2.02, 18.651], [9.731, 8.219, 12.035], [3.935, 3.979, 15.68], [0.986, 8.139, 16.818], [3.03, 7.735, 15.276], [2.668, 1.653, 16.629], [4.302, 7.903, 19.576], [1.104, 8.824, 11.026], [4.958, 7.172, 13.73], [3.885, 5.903, 17.07], [8.458, 0.183, 14.04], [0.325, 1.177, 14.692], [1.585, 3.166, 15.185], [4.963, 2.922, 13.0], [9.024, 0.961, 16.554], [7.481, 7.274, 16.241], [8.894, 1.695, 14.969], [3.905, 1.355, 18.908], [9.522, 6.732, 15.617], [6.819, 0.603, 17.354], [5.734, 7.338, 16.33]]}, "notes_on_the_results": {"known_limit": "Where our DFT code holds a lanthanide's 4f shell in the core, it uses pslibrary's PAW files with an added f projector. That projector was set by agreement with VASP, so a repeat in VASP isn't wholly independent. "}, "run_times": ["melt and quench of 2 cells with the learned potential PET-MAD, 64 runs (167 atoms): 3,200 to 5,192 s each on 4 vCPUs (AMD EPYC, Intel Xeon).", "r²SCAN relaxation in our DFT code, 128 runs (167 atoms): 168 to 844 s each on 16 vCPUs (AMD EPYC, Intel Xeon).", "HSE06 single point in our DFT code, 4 runs (167 atoms): 476 to 1,114 s each on 16 vCPUs (AMD EPYC, Intel Xeon)."]}